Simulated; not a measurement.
{"formula": "Gd4Al4O11", "space_group": "Pm", "property": "lattice thermal conductivity", "of": {"temperature_K": 600}, "method": {"name": "the phonons' Boltzmann equation with three-phonon, four-phonon and isotope scattering but none by spins, and wave-like tunnelling between branches, on forces from r²SCAN", "program": "The DFT code, phono3py 4.13 and FourPhonon 1.3, with our own scripts for the force constants", "known_error": "In our test of r²SCAN near 300 K on 7 crystals with such strongly damped phonons, it was typically a factor of 1.4 from the measured value, and mostly too low. None of those was a metal or a magnet, or held hydrogen."}, "notes": ["The crystal is taken as perfectly ordered, and any mixing of its elements on one kind of site, as in a solid solution, would usually lower the conductivity, and greatly if their masses differ widely.", "The conductivity is a mean over directions, for the perfect lattice as it is at 0 K, whether or not that survives to this temperature.", "The force constants were fitted to the forces in 142 randomly displaced supercells, with Born charges found by perturbation theory with PBEsol, on the crystal as relaxed in that.", "The forces are those of the ferrimagnetic state that was calculated, at 0 K. Heat that the spins carry is left out, and so is their scattering of phonons. That scattering would lower the lattice's part, above all where the spins are disordered. In our test at 300 K, MnF₂, MnO and MnTe, and NiO and Fe₂O₃ with a U, came out at 0.7 to 1.4 times their measured conductivities, but Cr₂O₃ at 3.4 times.", "The strongest bonds set the cubic forces' share, which says little of a loosely held atom.", "The carriers' medians are weighted by the heat that each mode carries, and that of the free path needn't be the product of the other two. These medians follow whichever modes still carry the heat, so more scattering can raise them.", "Branches are counted from the lowest at each wavevector.", "The phonons' mesh has 405 wavevectors, and a listed mode's share of the heat is that of all its equivalent wavevectors together. The modes nearest Γ also stand for the longer waves that the mesh misses, so their shares, and those of the lowest frequencies, depend on the mesh.", "Tunnelling between branches is in the conductivity, and is left out of the shares of the heat and of the medians.", "An element's sites are numbered in the order in which the structure lists them.", "The heat capacity and the diffusivity too are the vibrations' alone.", "Wavevectors q are in the reciprocal axes of the conventional cell.", "The remaining notes are on the crystal's structure and ground state.", "The gap in r²SCAN is typically 20 to 30% too narrow, by our tests.", "r²SCAN can choose the wrong magnetic order, or give one to a crystal that really has none."], "caution": "Some of these results are doubtful; see the notes after them.", "values": {"conductivity_W_per_m_K": 3.9, "conductivity_by_axis_W_per_m_K": {"a": 4.2, "b": 3.8, "c": 3.6}, "isotopically_pure_conductivity_W_per_m_K": 3.9, "conductivity_in_100_nm_grains_W_per_m_K": 3.1, "conductivity_by_axis_within_one_100_nm_grain_W_per_m_K": {"a": 3.2, "b": 3.0, "c": 3.0}, "frequency_below_which_heat_is_carried_in_100_nm_grains_cm-1": {"50%": 74, "90%": 463}, "percent_of_heat_by_the_lowest_three_branches_in_100_nm_grains": 65, "lattice_thermal_diffusivity_mm2_per_s": 1.1, "isochoric_heat_capacity_MJ_per_m3_K": 3.52, "heat_carriers": {"median_free_path_nm": 30, "median_speed_km_per_s": 3.1, "median_lifetime_ps": 8.3, "percent_of_heat_capacity_that_carries_half_the_heat": 0.35}, "frequency_below_which_heat_is_carried_cm-1": {"50%": 62, "90%": 409}, "percent_of_heat_by_frequency_cm-1": {"0 to 100": 75, "100 to 200": 5, "200 to 300": 6, "300 to 400": 4, "400 to 500": 5, "500 to 600": 4, "over 600": 2}, "percent_of_heat_by_branch": {"1": 21, "2": 30, "3": 23, "4": 1, "5": 1, "6": 1, "7 to 57": 23}, "modes_that_carry_the_most_heat": [{"branch": 3, "at": "q = (1/9, 0, 0)", "equivalent_wavevectors": 2, "frequency_cm-1": 49, "speed_km_per_s": 6.5, "lifetime_ps": 24, "percent_of_heat": 5.8}, {"branch": 2, "at": "q = (0, 0, 1/9)", "equivalent_wavevectors": 2, "frequency_cm-1": 29, "speed_km_per_s": 4.0, "lifetime_ps": 38, "percent_of_heat": 3.5}, {"branch": 3, "at": "q = (0, 1/5, 0)", "equivalent_wavevectors": 2, "frequency_cm-1": 55, "speed_km_per_s": 5.6, "lifetime_ps": 12, "percent_of_heat": 3.0}, {"branch": 3, "at": "q = (1/9, 1/5, 0)", "equivalent_wavevectors": 4, "frequency_cm-1": 74, "speed_km_per_s": 5.5, "lifetime_ps": 8.5, "percent_of_heat": 3.0}, {"branch": 2, "at": "q = (1/9, 0, 0)", "equivalent_wavevectors": 2, "frequency_cm-1": 29, "speed_km_per_s": 4.0, "lifetime_ps": 28, "percent_of_heat": 2.6}, {"branch": 1, "at": "q = (0, 1/5, 0)", "equivalent_wavevectors": 2, "frequency_cm-1": 37, "speed_km_per_s": 3.8, "lifetime_ps": 21, "percent_of_heat": 2.4}, {"branch": 2, "at": "q = (0, 1/5, 0)", "equivalent_wavevectors": 2, "frequency_cm-1": 38, "speed_km_per_s": 3.8, "lifetime_ps": 20, "percent_of_heat": 2.3}, {"branch": 3, "at": "q = (0, 0, 1/9)", "equivalent_wavevectors": 2, "frequency_cm-1": 41, "speed_km_per_s": 5.1, "lifetime_ps": 13, "percent_of_heat": 2.0}], "heat_capacity_weighted_anharmonic_linewidth_percent_of_frequency": 4.4, "cubic_forces_at_classical_thermal_displacements_percent_of_harmonic": 18, "four_phonon_percent_of_heat_carrying_phonons_scattering": 9, "tunnelling_percent_of_conductivity": 26}, "structure": {"cell": {"a": 5.243, "b": 7.415, "c": 5.298, "beta": 90.17}, "sites": [["Gd", "1a", 0, 0, 0], ["Gd", "1a", 0.4848, 0, 0.5013], ["Gd", "1b", 0.4994, 0.5, 0.5746], ["Gd", "1b", 0.9855, 0.5, 0.0781], ["Al", "2c", 0.4931, 0.2511, 0.0383], ["Al", "2c", 0.9919, 0.2515, 0.5392], ["O", "1a", 0.5633, 0, 0.0547], ["O", "1a", 0.9211, 0, 0.5516], ["O", "1b", 0.422, 0.5, 0.0233], ["O", "2c", 0.2094, 0.2144, 0.2553], ["O", "2c", 0.2766, 0.2126, 0.7536], ["O", "2c", 0.7098, 0.2891, 0.3228], ["O", "2c", 0.7767, 0.2862, 0.823]], "relaxed_in": "r²SCAN", "starting_structure": "a calculated one from the Open Quantum Materials Database"}, "ground_state": {"method": "r²SCAN", "program": "dft", "energy_above_hull_meV_per_atom": 75, "magnetic_order": "ferrimagnetic"}, "notes_on_the_results": {"notes": ["The conductivity would be 8% higher without four-phonon scattering, and unchanged in the relaxation-time approximation.", "Our own correction for the longest sound waves, which phono3py's mesh samples poorly, gives 13% of the conductivity.", "The grains' walls are taken to scatter every phonon. The conductivity in grains includes 1.0 W/(m K) of tunnelling, which was calculated again with the walls' scattering added to the modes' widths. The values by axis within one grain include tunnelling.", "Tunnelling isn't calculated again for the mean values without four-phonon scattering and with one isotope of each element, but is held at 1.0 W/(m K).", "By the fitted force constants, the lowest optical mode at Γ is 89 cm⁻¹, moving the atoms mostly along c, with 94% of its kinetic energy on Gd (28% on Gd4 and 23% on Gd2); and the lowest mode of the waves that double the cell, at q = (1/2, 0, 1/2), is 72 cm⁻¹, with 92% of its kinetic energy on Gd (48% on Gd3 and 29% on Gd2). A mode can be low because its atoms are heavy, so these shares needn't show which atom is held most loosely.", "At 600 K its phonons are strongly damped. Heat then also shifts their frequencies, which is left out, and can change the value by a third or more.", "A separate calculation of its harmonic spectrum, by frozen waves, found no imaginary mode at its own wavevectors.", "The remaining notes are on the crystal's structure and ground state.", "Its opposed Gd moments are equal, as in an antiferromagnet, and it counts as ferrimagnetic only because no symmetry relates their sites."]}, "run_times": {"this_property": ["Drawing of randomly displaced supercells: 4 s on 4 vCPUs (Intel Xeon).", "r²SCAN single point, 146 runs (spin-polarised): from 22 s (57 atoms, 9 k-points) to 2.3 min (95 atoms, 18 k-points) on 16 vCPUs (AMD EPYC), summing to 2.0 h.", "PBEsol single point (19 atoms, 54 k-points, spin-polarised): 28 s on 4 vCPUs (AMD EPYC).", "PBEsol single point, 2 runs (19 atoms, spin-polarised): 21 s (192 k-points) and 24 s (200 k-points) on 16 vCPUs (AMD EPYC).", "PBEsol relaxation (19 atoms, 96 k-points, spin-polarised, 5 steps): 20 s on 16 vCPUs (AMD EPYC).", "PBEsol single point with band energies, 2 runs (19 atoms, 200 k-points, spin-polarised): 25 s (bands at 31 k-points) and 62 s (bands at 189 k-points) on 16 vCPUs (AMD EPYC).", "PBEsol DFPT permittivity and Born charges with their ground state (19 atoms, 200 k-points, 1,440-point k-mesh for the field's response in a reduced basis, spin-polarised): 9.2 min on 32 vCPUs (AMD EPYC).", "phono3py and FourPhonon, phonon Boltzmann transport with three-phonon scattering and randomly sampled four-phonon processes, after a fit of force constants to given forces (19 atoms, 405 three-phonon q-points): 19 min on 16 vCPUs (AMD EPYC).", "Together these used 43 vCPU-hours."]}}